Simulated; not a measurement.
{"formula": "MnSO4", "space_group": "Cmcm", "property": "relaxed structure and ground state", "method": {"name": "r²SCAN0", "program": "dft", "in_general": "The crystal is relaxed with density functional theory in a plane-wave PAW code, using r²SCAN0, a hybrid of r²SCAN with a quarter of exact exchange, with spin. DFT starts from a learned potential's guess (PET-MAD or PET-OMat) where that lies near the starting structure, and from the starting structure too where the guess goes far. A few collinear magnetic orders are tried wherever a moment survives, and the relaxation keeps the starting symmetry unless such an order lowers it. All this is at 0 K, for perfectly ordered crystals, without zero-point energy, spin–orbit coupling, a Hubbard U or long-range dispersion forces. Here r²SCAN relaxes each crystal first and searches its magnetic orders. r²SCAN0 then relaxes it again on a coarser k-mesh, and its energy is corrected to the usual mesh by the change that r²SCAN shows between the two. In HSE06, where we tested it, that leaves an error of about 2 meV per atom in an insulator, and up to 20 in a metal. Where both functionals give a crystal no moments and a gap of over 0.15 eV, and r²SCAN shows that the coarser mesh displaces its structure, that is corrected in the same way."}, "values": {"volume_Å3_per_atom": 11.96, "density_g_per_cm3": 3.49, "formation_energy_eV_per_atom": -1.876, "band_gap_eV": 7.35, "least_direct_gap_eV": 7.66, "magnetic_order": "antiferromagnetic", "net_spin_moment_μB_per_formula_unit": 0.0, "largest_atomic_spin_moment_μB": 4.27}, "structure": {"cell": {"a": 5.255, "b": 8.044, "c": 6.79}, "sites": [["Mn", "4a", 0, 0, 0], ["S", "4c", 0, 0.3529, 0.25], ["O", "8f", 0, 0.2536, 0.0722], ["O", "8g", 0.2294, 0.4606, 0.25]], "relaxed_in": "r²SCAN0", "starting_structure": "a measured one from the Crystallography Open Database", "before_relaxation": {"space_group": "Cmcm", "cell": {"a": 5.267, "b": 8.046, "c": 6.848}, "sites": [["Mn", "4a", 0, 0, 0], ["S", "4c", 0, 0.35, 0.25], ["O", "8f", 0, 0.25, 0.058], ["O", "8g", 0.25, 0.469, 0.25]]}}, "measured": ["Measured at an unlisted temperature: a = 5.267 Å, b = 8.046 Å and c = 6.848 Å (Neues Jahrbuch für Mineralogie. Monatshefte, page 210, 1958; COD 1538523). The relaxed volume is 1.1% smaller. In the measured cell, the relaxed fractional coordinates put every atom within 0.13 Å of its measured place. One S atom's 4 nearest O in the measured crystal lie at a mean of 1.58 Å, and in the relaxed one the same atoms lie at a mean of 1.47 Å. One Mn atom's 6 nearest O in the measured crystal lie at a mean of 2.13 Å, and in the relaxed one the same atoms lie at a mean of 2.19 Å. Either the calculation or the measurement may be at fault, since published coordinates are often much less sure than the cell."], "notes_on_the_results": {"notes": ["Relaxed MnSO₄: space group Cmcm, 12 atoms in the primitive cell, 11.96 Å³ per atom, 3.49 g/cm³", "Neighbours: Mn has 6 O (2 at 2.10 and 4 at 2.24 Å) [MnO₆ octahedron, angles 79 to 101°]. S has 4 O (2 at 1.45 and 2 at 1.48 Å). O1 has 1 S at 1.45 Å and 1 Mn at 2.10 Å (S–O–Mn 137°). O2 has 1 S at 1.48 Å and 2 Mn at 2.24 Å. The shortest Mn–Mn distance is 3.39 Å.", "Formation energy: −1.876 eV per atom, from antiferromagnetic δ-Mn (space group Im-3m, not its usual form), orthorhombic S₈ (space group Fddd) and O₂ molecules.", "Magnetism: antiferromagnetic, with no net moment. Spins are opposed in all of the Mn–Mn pairs at 3.39 Å and in none at 4.80 Å. The spins form alternating (001) layers, 3.4 Å apart. The moments within atomic spheres, whose radii are about 0.4 of each atom's shortest bond and so grow with it, are Mn ±4.27 μB. r²SCAN searched the magnetic orders from nine collinear starts, and its best with opposed spins was then relaxed in r²SCAN0, as were parallel spins. In r²SCAN0 it lies 3.5 meV per Mn below them. In r²SCAN itself, the best order with opposed spins lies 9.6 meV per Mn below parallel spins.", "r²SCAN had relaxed the crystal to 12.05 Å³ per atom.", "Band gap (r²SCAN0): 7.35 eV, indirect, from a point near k = (0.28, 0.98, 0.5) to Γ. The least direct gap is 7.66 eV, at Γ. On this structure r²SCAN's gap is 3.73 eV, from the zone-boundary point k = (0.5, 0.5, 0.5) to the zone-boundary point k = (0, 1, 0.5), and its least direct gap is 3.77 eV. Here k is in the reciprocal axes of the conventional cell."]}, "run_times": {"this_calculation": ["r²SCAN single point, 16 runs (spin-polarised): from 5 s (12 atoms, 48 k-points, light settings) to 14 s (12 atoms, 288 k-points) on 4 vCPUs (AMD EPYC), summing to 2.1 min.", "r²SCAN single point, 2 runs (12 atoms, 288 k-points, spin-polarised): 6 to 9 s each on 16 vCPUs.", "r²SCAN relaxation (12 atoms, 60 k-points, spin-polarised, 7 steps): 13 s on 4 vCPUs (AMD EPYC).", "r²SCAN relaxation (12 atoms, 288 k-points, spin-polarised, 5 steps): 16 s on 16 vCPUs (Intel Xeon).", "r²SCAN0 single point, 2 runs (12 atoms, 24 k-points, spin-polarised): 12 to 13 s each on 16 vCPUs (AMD EPYC).", "PBEsol+U single point, 2 runs (12 atoms, 3×3×3 k-mesh, spin-polarised): 5 s each on 4 vCPUs (AMD EPYC).", "r²SCAN0 single point, 2 runs (12 atoms, 24 k-points, spin-polarised): 26 to 56 s each on 16 vCPUs.", "r²SCAN0 relaxation, 2 runs (12 atoms, 24 k-points, spin-polarised, 6 steps): 31 to 32 s each on 16 vCPUs (AMD EPYC).", "r²SCAN single point with band energies, 3 runs (12 atoms, 288 k-points, spin-polarised): from 10 s (bands at 134 k-points) to 13 s (bands at 53 k-points) on 16 vCPUs, summing to 34 s.", "r²SCAN0 single point with band energies (12 atoms, 48 k-points, bands at 3 k-points, spin-polarised): 19 s on 16 vCPUs (AMD EPYC).", "Together these used 78 vCPU-minutes."]}}